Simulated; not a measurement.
{"formula": "TiCl2", "space_group": "P-3m1", "property": "relaxed structure and ground state", "method": {"name": "r²SCAN+rVV10", "program": "dft", "in_general": "The crystal is relaxed with density functional theory in a plane-wave PAW code, using r²SCAN+rVV10, with spin. That is r²SCAN, a meta-GGA functional, with the nonlocal rVV10 term for dispersion forces. DFT starts from a learned potential's guess (PET-MAD or PET-OMat) where that lies near the starting structure, and from the starting structure too where the guess goes far. A few collinear magnetic orders are tried wherever a moment survives, and the relaxation keeps the starting symmetry unless such an order lowers it. All this is at 0 K, for perfectly ordered crystals, without zero-point energy, spin–orbit coupling or a Hubbard U."}, "caution": "Some of these results are doubtful; see the notes after them.", "structure": {"cell": {"a": 3.571, "c": 5.891}, "sites": [["Ti", "1a", 0, 0, 0], ["Cl", "2d", "1/3", "2/3", 0.2445]], "relaxed_in": "r²SCAN+rVV10", "starting_structure": "a calculated one from the Materials Project", "before_relaxation": {"space_group": "P-3m1", "cell": {"a": 3.527, "c": 6.824}, "sites": [["Ti", "1a", 0, 0, 0], ["Cl", "2d", "1/3", "2/3", 0.2195]]}}, "values": {"volume_Å3_per_atom": 21.69, "density_g_per_cm3": 3.03, "formation_energy_eV_per_atom": -1.863, "cohesive_energy_eV_per_atom": 4.38, "band_gap_eV": 0.71, "least_direct_gap_eV": 0.86, "magnetic_order": "antiferromagnetic", "net_spin_moment_μB_per_formula_unit": 0.0, "largest_atomic_spin_moment_μB": 1.4}, "measured": ["Measured at an unlisted temperature: a = 3.561 Å and c = 5.875 Å (Wyckoff, Crystal Structures, volume 1, 1963; COD 9009121). The relaxed volume is 0.8% larger. Only the cell is compared, since that entry's coordinates are uncertain."], "notes_on_the_results": {"notes": ["Relaxed TiCl₂: space group P-3m1, 3 atoms in the primitive cell, 21.69 Å³ per atom, 3.03 g/cm³", "Neighbours: Ti has 6 Cl at 2.52 Å [TiCl₆ octahedron]. Cl has 3 Ti at 2.52 Å. The shortest Ti–Ti distance is 3.57 Å.", "The strongest bonds, judged by their lengths, form layers, and the shortest contact between those is Cl–Cl at 3.65 Å.", "DFT ends in this structure both from the starting structure and from a learned potential's guess.", "Formation energy: −1.863 eV per atom, from ω-Ti (space group P6/mmm, lower in r²SCAN+rVV10 than its usual form) and Cl₂ molecules.", "Cohesive energy: 4.38 eV per atom, from free atoms. The elements' own are Ti 4.92, Cl 1.31. The calculated values leave out spin–orbit coupling.", "Magnetism: undecided, since the states that were compared may fill their orbitals differently. The results here are for the one that ends lowest, which is antiferromagnetic, with no net moment. Spins are opposed in 2/3 of the Ti–Ti pairs at 3.57 Å. The moments within atomic spheres, whose radii are about 0.4 of each atom's shortest bond and so grow with it, are Ti ±1.40 μB.", "This is the lowest state found from 13 collinear starts. On the structure relaxed from parallel spins, rougher runs with fewer k-points give the states these energies in meV per Ti, by the share of Ti–Ti pairs that are opposed: 2/3 at 3.65 Å, none at 5.79 Å and 2/3 at 6.33 Å, −62; this order (2/3 at 3.65 Å, half at 5.79 Å and 2/3 at 6.33 Å), −62; 2/3 at 3.65 Å, all at 5.79 Å and 2/3 at 6.33 Å, −62; 2/3 at 3.65 Å, half at 5.79 Å and 1/3 at 6.33 Å, −55; parallel, 0. With each relaxed and with the full k-points, this state lies 77 meV per Ti below parallel spins. The list leaves out further states, from −55 up.", "This order drops a symmetry axis through the Ti ions, whose partly filled d level can then take a filling of its orbitals that parallel spins may have missed. So its difference from parallel spins may not be a coupling of the spins and isn't counted as one, and the order is in doubt.", "This order strains the crystal by up to 0.7%, which is averaged out in the structure above.", "Band gap (r²SCAN+rVV10): 0.71 eV, indirect. The least direct gap is 0.86 eV. That is in the zone of the magnetic cell, which is 4 times as large as the crystal's primitive cell and folds its bands."], "on_the_method": {"caveats": ["This order drops a symmetry axis through the Ti ions, whose partly filled d level can then take a filling of its orbitals that parallel spins may have missed. So its difference from parallel spins may not be a coupling of the spins and isn't counted as one, and the order is in doubt."]}}, "run_times": {"this_calculation": ["r²SCAN+rVV10 single point, 16 runs: from 5 s (3 atoms, 196 k-points, spin-polarised) to 11 s (3 atoms, 800 k-points, spin-polarised) on 4 vCPUs, summing to 1.7 min.", "r²SCAN+rVV10 single point, 6 runs (spin-polarised, light settings): from 4 s (12 atoms, 60 k-points) to 15 s (12 atoms, 96 k-points) on 16 vCPUs, summing to 46 s.", "r²SCAN+rVV10 relaxation, 6 runs (spin-polarised): from 6 s (6 atoms, 144 k-points, 7 steps) to 15 s (12 atoms, 200 k-points, 2 steps) on 16 vCPUs, summing to 52 s.", "r²SCAN+rVV10 relaxation, 3 runs (3 atoms, spin-polarised): from 6 s (196 k-points, 2 steps) to 19 s (243 k-points, 8 steps) on 4 vCPUs (AMD EPYC), summing to 32 s.", "r²SCAN+rVV10 single point with band energies, 2 runs (12 atoms, 200 k-points, spin-polarised): 8 s (bands at 35 k-points) and 14 s (bands at 147 k-points) on 16 vCPUs (AMD EPYC).", "Together these used 41 vCPU-minutes."]}}